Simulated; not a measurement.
{"formula": "Y3Zr4", "space_group": "P6_3/m", "property": "relaxed structure and formation energy", "method": {"name": "r²SCAN", "program": "dft", "known_error": "On alloys and other crystals with few anions or none in our tests, it missed measured formation enthalpies by 0.05 eV per atom and volumes by 1.5% on average. Its competing phases and elements may have used any of our builds. Put on one zero, their energies agreed within 0.13 meV per atom in nine of ten, but about one magnetic run in fifty ended in another state."}, "notes": ["A learned potential took the relaxation's first steps, and DFT finished it. No distortion of lower symmetry was looked for, except any that an order of spins or orbitals brings, so the crystal may be unstable against one.", "The hull is built from a list of measured and predicted phases of these elements, in the same method. Most of those were relaxed by a learned potential and then loosely by DFT, which in a few left the potential's cell as it was.", "In our tests the cohesive energies of 22 transition metals missed by 0.4 eV per atom on average, and a compound carries its elements' errors in proportion.", "The states at the Fermi level are averaged over about 0.1 eV.", "A label such as Zr1 counts that element's sites, in the structure's order.", "The formation energy is relative to hcp Y (ferromagnetic in r²SCAN, unlike the real metal; the moments lower that metal by about 40 meV per Y atom) and ω-Zr (lower in r²SCAN than its usual form).", "Our list of phases has no other structure of this formula, so none was compared."], "structure": {"cell": {"a": 9.041, "c": 5.34}, "sites": [["Y", "6h", 0.4622, 0.0937, 0.25], ["Zr", "2c", "1/3", "2/3", 0.25], ["Zr", "6h", 0.0493, 0.8251, 0.25]], "relaxed_in": "r²SCAN", "before_relaxation": {"source": "a calculated one from the Open Quantum Materials Database", "space_group": "P6_3/m", "cell": {"a": 8.958, "c": 5.368}, "sites": [["Y", "6h", 0.4634, 0.0938, 0.25], ["Zr", "2c", "1/3", "2/3", 0.25], ["Zr", "6h", 0.0503, 0.8255, 0.25]]}}, "values": {"formation_energy_eV_per_atom": 0.102, "energy_above_hull_meV_per_atom": 102, "cohesive_energy_eV_per_atom": 4.92, "band_gap_eV": 0.0, "states_at_fermi_level_per_eV_per_atom": 1.22, "unenhanced_sommerfeld_coefficient_mJ_per_K2_per_mol_of_atoms": 2.88, "density_g_per_cm3": 5.55, "volume_Å3_per_atom": 27.0, "magnetic_order": "none", "dimensions_of_bonding": 3, "is_polar": false, "nearest_neighbours_Å": {"Zr–Zr": 3.2, "Y–Zr": 3.28}, "neighbours": {"Y": "8 Zr at 3.28 to 3.66 Å and 4 Y (2 at 3.41 and 2 at 3.51 Å) [anticuboctahedron]", "Zr1": "9 Y (6 at 3.35 and 3 at 3.43 Å) and 3 Zr at 3.51 Å [anticuboctahedron]", "Zr2": "7 Zr (2 at 3.20, 4 at 3.25 and 1 at 3.51 Å) and 5 Y at 3.28 to 3.66 Å [anticuboctahedron]"}, "lowest_mixture_of_other_formulas": [{"formula": "Zr", "share_of_atoms": 0.571}, {"formula": "Y", "share_of_atoms": 0.429}], "energy_above_that_mixture_meV_per_atom": 102}, "notes_on_the_results": {"notes": ["No lower state came from starting with parallel or opposed spins."]}, "run_times": {"relaxation_and_ground_state": ["The learned potential PET-MAD, first guess at the structure, which DFT may not use (14 atoms): 14 s on 4 vCPUs (AMD EPYC).", "r²SCAN single point, 12 runs (14 atoms): from 13 s (128 k-points, light settings) to 64 s (112 k-points, spin-polarised, light settings) on 4 vCPUs (Intel Xeon), summing to 8.5 min.", "r²SCAN single point, 4 runs: from 14 s (14 atoms, 324 k-points) to 64 s (28 atoms, 56 k-points, spin-polarised, light settings) on 16 vCPUs, summing to 2.2 min.", "r²SCAN relaxation (14 atoms, 112 k-points, 5 steps): 7 s on 16 vCPUs (AMD EPYC).", "r²SCAN single point with band energies (14 atoms, 200 k-points, bands at 96 k-points): 13 s on 16 vCPUs (AMD EPYC).", "Together these used 75 vCPU-minutes."]}}